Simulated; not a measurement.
{"formula": "KGaCr2O8", "space_group": "C2/m", "property": "surface energy and band edges", "of": {"face": "(0 0 1)", "termination": "half a plane of K, with O at 0.80 Å beneath it as cut"}, "method": {"name": "r²SCAN on a slab, with HSE06 for the band edges that are marked so", "program": "dft", "known_error": "In our tests on ten faces, ionisation energies were on average 0.4 eV off in HSE06 and 0.8 in r²SCAN, and up to 1.1 and 1.7 too low (MgO), and seven faces' affinities 0.3 and 0.4 eV off on average, and up to 0.9 and 1.2; the surface energy is untested."}, "notes": ["The band edges are the crystal's own, and leave out the face's states in the gap.", "The cut leaves half of one plane on each side, and a face that ends in a whole plane can have very different values.", "The cut breaks 21.5 K–O (2.78 to 3.20 Å) bonds per nm², for the two new faces together.", "The slab is bare and stoichiometric. A learned potential (PET-OMat) chose its cut and starting positions, from which r²SCAN relaxed it, with its middle held. A reconstruction may have been missed.", "The remaining notes are on the crystal's structure and ground state.", "In a chromate or an alkali metal's vanadate, the gap in r²SCAN can be too wide, as four were by 15 to 23% in our tests."], "structure": {"cell": {"a": 8.53, "b": 5.441, "c": 7.676, "beta": 95.2}, "sites": [["K", "2a", 0, 0, 0], ["Ga", "2c", 0, 0, 0.5], ["Cr", "4i", 0.3757, 0, 0.7038], ["O", "4i", 0.2288, 0, 0.552], ["O", "4i", 0.3165, 0, 0.8951], ["O", "8j", 0.0162, 0.2485, 0.3181]], "relaxed_in": "r²SCAN", "starting_structure": "a calculated one from the Materials Cloud three-dimensional crystals database, as copied in the data set Massive Atomic Diversity", "slab": {"atoms": 72, "thickness_A": 22.9, "surface_cell": {"a": 5.44, "b": 8.53, "gamma": 90.0}}}, "values": {"surface_energy_J_per_m2": 0.3, "ionisation_energy_eV": 5.87, "electron_affinity_eV": 3.23, "ionisation_energy_hse06_eV": 6.58, "electron_affinity_hse06_eV": 2.85, "gap_at_face_eV": 2.49, "filled_surface_states_above_valence_top_eV": 0.15, "tensile_surface_stress_averaged_over_directions_N_per_m": -0.2, "outer_atoms_move_out_from_slab_middle_A": {"K": -0.24}}, "ground_state": {"method": "r²SCAN", "program": "dft", "energy_above_hull_meV_per_atom": 0, "magnetic_order": "none"}, "run_times": {"this_property": ["The learned potential PET-OMat, first guess at the structure, which DFT may not use (12 atoms): 8 s on 4 vCPUs (AMD EPYC).", "The learned potential PET-OMat, screening and relaxations of candidate slabs, 3 runs (at most 128 atoms): from 96 s (1 face) to 7.7 min (13 faces) on 16 vCPUs, summing to 11 min.", "r²SCAN relaxation in a fixed cell, 6 runs (cell with vacuum): from 15 s (36 atoms, 9 k-points, 6 steps) to 48 s (72 atoms, 8 k-points, 7 steps) on 16 vCPUs (AMD EPYC), summing to 3.0 min.", "r²SCAN single point, 7 runs (cell with vacuum): from 14 s (48 atoms, 6 k-points) to 25 s (60 atoms, 12 k-points) on 16 vCPUs, summing to 2.5 min.", "r²SCAN single point, 5 runs: from 10 s (12 atoms, 64 k-points) to 34 s (36 atoms, 6 k-points, cell with vacuum) on 4 vCPUs, summing to 98 s.", "r²SCAN single point with band energies, 3 runs (bands at 22 k-points, cell with vacuum): from 36 s (60 atoms, 12 k-points) to 76 s (72 atoms, 8 k-points) on 16 vCPUs, summing to 2.7 min.", "r²SCAN single point with band energies, 2 runs (12 atoms, bands at 1 k-point): 7 s (63 k-points) and 7 s (48 k-points) on 4 vCPUs (Intel Xeon).", "HSE06 single point with band energies (12 atoms, 63 k-points, bands at 6 k-points): 15 s on 16 vCPUs (AMD EPYC).", "HSE06 single point, 3 runs (6 k-points, cell with vacuum): from 36 s (36 atoms) to 1.9 min (48 atoms) on 16 vCPUs, summing to 3.7 min.", "Together these used 6.4 vCPU-hours.", "These runs were for 3 cuts of its faces together."]}}